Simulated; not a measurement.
{"formula": "Rb3HgMn2Br9", "space_group": "P-3m1", "property": "magnetocrystalline anisotropy and orbital moments", "method": {"name": "r²SCAN with spin–orbit coupling, in the projected form, by second variation", "program": "dft", "known_error": "On insulators with first-row d³ or high-spin d⁵ ions in our tests, it missed the measured anisotropy by up to 0.35 meV per magnetic atom. On eight of those in the DFT code, second variation missed by up to 0.13 meV, which was half of that crystal's measured value, and gave the wrong sign for one with a tiny anisotropy. r²SCAN has no unique form for spins that can tilt. On 60 random magnets with small cells, in the DFT code but with older PAW data and coarser k-meshes, the spin–orbit part in its multicollinear form, which we trust less, differed from the projected form's by a median of 21%, and had the other sign for 6. In the projected form, second variation came within 10% of self-consistent runs for 56 of the 58 of those that had both."}, "notes": ["In the calculated order, spins are opposed in all of the Mn–Mn pairs at 5.33 Å and in none at 7.62 Å. The real crystal's pattern can be another.", "Spin–orbit coupling is added to the collinear state by second variation. In r²SCAN the spin moments within atomic spheres are Mn ±4.43 μB. This calculation leaves out the U, so its moments and gap differ from the ground state's. Without spin–orbit coupling, and on a rough k-mesh, the gap is about 1.1 eV.", "With so heavy an element, second variation can be a third off a self-consistent result.", "The anisotropy is for 0 K, and includes the dipolar energy. We haven't tested the orbital moments against measurements.", "The remaining notes are on the crystal's structure and ground state.", "In our tests on five chlorides and bromides, the gap in r²SCAN with a U was up to 1.5 eV too narrow.", "r²SCAN+U+rVV10 can choose the wrong magnetic order, or give one to a crystal that really has none."], "caution": "Some of these results are doubtful; see the notes after them.", "structure": {"cell": {"a": 7.623, "c": 9.347}, "sites": [["Rb", "1a", 0, 0, 0], ["Rb", "2d", "1/3", "2/3", 0.3352], ["Hg", "1b", 0, 0, 0.5], ["Mn", "2d", "1/3", "2/3", 0.8394], ["Br", "3e", 0.5, 0, 0], ["Br", "6i", 0.1704, 0.8296, 0.6726]], "relaxed_in": "r²SCAN+U+rVV10 (U = 1.7 eV on Mn)", "starting_structure": "a calculated one from the Alexandria database"}, "values": {"anisotropy_constant_MJ_per_m3": -0.014, "anisotropy_energy_meV_per_magnetic_atom": -0.021, "easy_plane_at_right_angles_to": "c", "direction_is_clear_of_the_known_error": false, "orbital_moments_μB": {"spins along c": {"Mn": 0.013}, "spins along a": {"Mn": 0.013}}}, "ground_state": {"method": "r²SCAN+U+rVV10", "program": "dft", "energy_above_hull_meV_per_atom": 38, "magnetic_order": "antiferromagnetic"}, "notes_on_the_results": {"notes": ["The spins come out lying in the plane at right angles to c. Along c they cost 0.0206 meV per magnetic atom more, so K = −0.0140 MJ/m³, to within about 0.0004 from the k-points and their smearing. K is less than semilocal functionals usually miss by in an insulator, so which direction is easier isn't settled.", "In meV per magnetic atom, the energy along a less that along c is made of −0.0122 from spin–orbit coupling in second variation and −0.0084 from the dipolar fields between the atoms (without a sample's shape). Half the change in each element's spin–orbit energy is Rb +0.0000, Hg −0.0037, Mn −0.0005, Br −0.0080. That splits what two elements cause together equally between them, and would add up to the first part if second order were exact.", "Orbital moments are means over a site's atoms, projected on orthogonalised (Löwdin) atomic orbitals, in second variation, and positive where parallel to the atom's spin.", "The dipolar part is summed over the spin density of the run without spin–orbit coupling. It leaves out each atom's field on itself, taking an atom to be all the points that lie nearest to it. With touching spheres as the atoms, it would be −0.0082 meV per magnetic atom, in place of −0.0084.", "In its projected form, r²SCAN sees the spin density only along the direction that is being tested, so a tilt of the spins away from that direction has no exchange field.", "The finest k-mesh has 144 points, with a smearing of 0.05 eV. The directions are compared by their free energies at that smearing. The PAW data and the cutoff, of 528 eV, are the defaults of the DFT code."]}, "run_times": {"this_property": ["r²SCAN single point (15 atoms, 18 k-points, spin-polarised): 20 s on 4 vCPUs (Intel Xeon).", "NumPy and SciPy, dipolar sum over the spin density: 23 s on 4 vCPUs (Intel Xeon).", "r²SCAN single point with force-theorem magnetic anisotropy, continued from the converged state, 2 runs (15 atoms, 18 k-points, spin-polarised): 58 s and 2.1 min (144-point k-mesh for the non-self-consistent bands) on 4 vCPUs (Intel Xeon).", "Together these used 15 vCPU-minutes."]}}